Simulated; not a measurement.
{"formula": "Ba11P10", "space_group": "Immm", "property": "relaxed structure and formation energy", "method": {"name": "r²SCAN+rVV10", "program": "dft"}, "notes": ["A learned potential took the relaxation's first steps, and DFT finished it. No distortion of lower symmetry was looked for, except any that an order of spins or orbitals brings, so the crystal may be unstable against one.", "The hull is built from a list of measured and predicted phases of these elements, in the same method. Most of those were relaxed by a learned potential and then loosely by DFT, which in a few left the potential's cell as it was.", "A label such as Ba1 counts that element's sites, in the structure's order.", "The formation energy is relative to bcc Ba and black P (measured enthalpies usually start from red P or else from white P, which lies higher)."], "caution": "Some of these results are doubtful; see the notes after them.", "structure": {"cell": {"a": 11.598, "b": 12.148, "c": 18.392}, "sites": [["Ba", "4i", 0, 0, 0.3532], ["Ba", "8l", 0, 0.2526, 0.1849], ["Ba", "8l", 0, 0.315, 0.3888], ["Ba", "8m", 0.2537, 0, 0.1959], ["Ba", "8m", 0.3214, 0, 0.4019], ["Ba", "8n", 0.1742, 0.16, 0], ["P", "4e", 0.4024, 0, 0], ["P", "4g", 0, 0.3465, 0], ["P", "4i", 0, 0, 0.1112], ["P", "4j", 0.5, 0, 0.26], ["P", "8n", 0.4074, 0.3765, 0], ["P", "16o", 0.2169, 0.2166, 0.3036]], "relaxed_in": "r²SCAN+rVV10", "before_relaxation": {"source": "a guess, made by putting other elements into another crystal's structure, and relaxing or resizing it with learned potentials", "space_group": "Immm", "cell": {"a": 11.673, "b": 12.251, "c": 18.45}, "sites": [["Ba", "4i", 0, 0, 0.3553], ["Ba", "8l", 0, 0.2516, 0.1855], ["Ba", "8l", 0, 0.3182, 0.3871], ["Ba", "8m", 0.251, 0, 0.1972], ["Ba", "8m", 0.323, 0, 0.401], ["Ba", "8n", 0.1773, 0.1648, 0], ["P", "4e", 0.4031, 0, 0], ["P", "4g", 0, 0.347, 0], ["P", "4i", 0, 0, 0.1129], ["P", "4j", 0.5, 0, 0.2598], ["P", "8n", 0.4078, 0.3716, 0], ["P", "16o", 0.2175, 0.2187, 0.3041]]}}, "values": {"formation_energy_eV_per_atom": -1.248, "energy_above_hull_meV_per_atom": 16, "cohesive_energy_eV_per_atom": 4.1, "band_gap_eV": 0.85, "gap_is_direct": false, "least_direct_gap_eV": 0.87, "density_g_per_cm3": 4.67, "volume_Å3_per_atom": 30.85, "magnetic_order": "none", "dimensions_of_bonding": 3, "is_polar": false, "nearest_neighbours_Å": {"P–P": 2.15, "Ba–P": 3.04}, "neighbours": {"Ba1": "8 P (4 at 3.27 and 4 at 3.75 Å) [1 more P at 4.45 Å]", "Ba2": "7 P at 3.17 to 3.59 Å", "Ba3": "7 P at 3.20 to 3.54 Å", "Ba4": "7 P (6 at 3.09 to 3.46 and 1 at 3.99 Å) and 3 Ba (1 at 3.87 and 2 at 3.95 Å)", "Ba5": "7 P at 3.32 to 3.54 Å", "Ba6": "7 P at 3.04 to 4.11 Å and 8 Ba at 3.89 to 4.31 Å [distorted BaP₇ pentagonal bipyramid]", "P1": "1 P at 2.26 Å and 8 Ba (4 at 3.24, 2 at 3.28 and 2 at 3.99 Å)", "P2": "8 Ba (2 at 3.04, 4 at 3.32 and 2 at 3.59 Å)", "P3": "8 Ba (2 at 3.33, 2 at 3.35 and 4 at 3.47 Å)", "P4": "8 Ba at 3.09 to 3.54 Å", "P5": "1 P at 2.15 Å and 7 Ba at 3.27 to 3.77 Å", "P6": "1 P at 2.26 Å and 8 Ba at 3.20 to 4.11 Å"}, "shortest_distances_of_other_pairs_Å": {"Ba–Ba": 3.61}, "lowest_mixture_of_other_formulas": [{"formula": "Ba5P4", "space_group": "Cmce", "share_of_atoms": 0.75, "formation_energy_eV_per_atom": -1.291, "structure_is_from": "the Materials Project"}, {"formula": "Ba3P4", "space_group": "Fdd2", "share_of_atoms": 0.25, "formation_energy_eV_per_atom": -1.186, "structure_is_from": "the Materials Project"}], "energy_above_that_mixture_meV_per_atom": 16}, "notes_on_the_results": {"notes": ["Its formula gives only the ratio of its atoms. Judged by their distances, some form P2 groups.", "Through its 7 to 8 P, each Ba shares faces with 5 to 10 Ba, edges with 3 to 12 Ba, and corners with 8 to 16 Ba.", "Learned potentials relaxed some other structures of this formula and put them higher, and DFT didn't calculate them, so one may still be lower. The nearest is in space group I4/mmm, and is estimated to lie about 40 meV per atom higher.", "The relaxed crystal is itself among the listed phases, one built by analogy with a form of Ba₁₁Sb₁₀.", "No moments survive from a start with parallel spins.", "The band gap is indirect, from a point near k = (0.4, 0, 0) to the zone-boundary point k = (0.5, 0.5, 0.5). The least direct gap lies at the zone-boundary point k = (0.5, 0.5, 0.5). Here k is in the reciprocal axes of the conventional cell.", "At its size, the gap in r²SCAN+rVV10 is typically 20 to 40% too narrow, by our tests, and can be under half the real one."], "on_the_method": {"known_error": "On compounds with a large volume per atom in our tests, it missed measured formation enthalpies by 0.06 eV per atom and volumes by 1.7% on average. Its competing phases and elements may have used any of our builds. Put on one zero, their energies agreed within 0.13 meV per atom in nine of ten, but about one magnetic run in fifty ended in another state."}}, "run_times": {"relaxation_and_ground_state": ["The learned potential PET-MAD, first guess at the structure, which DFT may not use (42 atoms): 16 s on 4 vCPUs (AMD EPYC).", "r²SCAN+rVV10 single point, 2 runs (42 atoms): 20 s (32 k-points) and 33 s (2×2×2 k-mesh, spin-polarised) on 16 vCPUs (AMD EPYC).", "r²SCAN+rVV10 relaxation (42 atoms, 16 k-points, 8 steps): 30 s on 16 vCPUs (AMD EPYC).", "r²SCAN+rVV10 single point with band energies, 3 runs (42 atoms, 3×3×3 k-mesh): from 24 s (bands at 15 k-points) to 59 s (bands at 56 k-points) on 16 vCPUs (AMD EPYC), summing to 1.9 min.", "Together these used 54 vCPU-minutes."]}}